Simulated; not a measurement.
{"formula": "Sc5TaIr6", "space_group": "Immm", "property": "optical response and colour of a metal", "method": {"name": "r²SCAN", "program": "dft", "known_error": "In our tests on 21 metals, its reflectance near 633 nm missed the measured one by 4 percentage points in the median, but by 19 to 28 in copper, TiN and AuAl₂, and in an earlier test by 38 in VN."}, "notes": ["The spectrum is that of independent particles, without local fields or spin–orbit coupling. The free electrons' damping isn't calculated, but taken as 0.1 eV. The transitions between bands are smeared by 0.1 eV, and their lifetimes, which would smooth peaks and dips, are left out.", "A reflectance is a flat surface's at normal incidence, and the colour is that of its mirror reflection in daylight. They and ε are means over polarisations. The film is free-standing and has that mean ε, and the sunlight is AM1.5G. The sphere is far smaller than the wavelength, and a value for a range is a mean over photon energy. The dip is the lowest clear local minimum from 390 to 750 nm, and its place is only rough.", "The lowest plasmon is taken as the first energy at which ε₁ rises through zero with an ε₂ under 2, or under 5 if that zero is sharp. The strongest peak of energy loss can lie far higher. Over 8 eV ε₁ often grazes zero, so the plasmon can be many eV wide, and another zero could have counted. Its energy hasn't been tested against measurement."], "values": {"unscreened_plasma_energy_of_free_electrons_eV": 4.62, "least_unscreened_plasma_energy_over_polarisations_eV": 2.37, "polarisation_of_plasmon_and_onset": "along b", "lowest_plasmon_eV": 13.38, "interband_onset_eV": null, "reflectance_percent": {"450 nm": 42, "550 nm": 45, "633 nm": 55, "650 nm": 57}, "permittivity_at_633_nm": {"ε1": -1.9, "ε2": 17}, "dip_in_reflectance": {"wavelength_nm": 430, "reflectance_percent": 41}, "interband_ε2": {"0.5 eV": 34, "0.75 eV": 32, "1 eV": 27, "1.25 eV": 30, "1.5 eV": 30, "2 eV": 16, "3 eV": 13, "5 eV": 16}, "plasmonic_quality_−ε1/ε2_at_633_nm": 0.11, "colour_CIELAB": {"L*": 74, "a*": 5, "b*": 6, "C*": 7}, "sunlight_absorbed_by_an_opaque_piece_percent": 42, "daylight_through_a_10_nm_film_percent": 29, "width_of_hyperbolic_range_eV": 0.0, "absorption_of_a_small_sphere_in_water_um2_per_um3": {"400 to 700 nm": 16, "700 to 1350 nm": 4.3}, "mean_interband_ε2_from_800_to_2500_nm": 30}, "structure": {"cell": {"a": 4.41, "b": 6.851, "c": 13.183}, "sites": [["Sc", "2a", 0, 0, 0], ["Sc", "4i", 0, 0, 0.3279], ["Sc", "4j", 0.5, 0, 0.1629], ["Ta", "2d", 0.5, 0, 0.5], ["Ir", "4h", 0, 0.2315, 0.5], ["Ir", "8l", 0, 0.2587, 0.1631]], "relaxed_in": "r²SCAN", "starting_structure": "a calculated one from the Alexandria database"}, "ground_state": {"method": "r²SCAN", "program": "dft", "energy_above_hull_meV_per_atom": 28, "magnetic_order": "none"}, "notes_on_the_results": {"notes": ["The free electrons' plasma energy is 4.62 eV (2.6 along a, 7.2 along b and 2.4 along c). The plasmon is given for light polarised along b, where the crystal conducts best. That polarisation's ε₁ first rises through zero at 2.25 eV, but with an ε₂ of 7.7 that is too damped to count as a plasmon. The lowest zero that is sharp, or has little loss, is the plasmon at 13.38 eV.", "Up to 8 eV, the mean ε₂ of the transitions between bands has a local peak of 19 at 4.5 eV. For light polarised along b, the ε₂ of the transitions between bands is already over 1 at 0.3 eV, the lowest energy that is looked at, so no onset is given. A clear window, in which it stays under 1 just above the plasmon, is looked for only where the plasmon lies under 5 eV.", "At 633 nm, depending on the polarisation, it reflects 55% along a, 53% along b and 56% along c, a contrast of 3 points.", "The absorption of a small sphere of it in water has no strong, clear peak between 0.5 and 5 eV, but rises to 34 μm² per μm³ by 5 eV. The sphere's plasmon needs ε₁ near −3.5 and a small ε₂.", "From 0.42 eV to 1.65 eV, ε₁ is negative for one polarisation and positive for another, and that is the widest of several such stretches. But to count as hyperbolic it has to be larger in size than ε₂ in both, and no such range is 0.05 eV wide. Within that stretch it comes nearest at 1.12 eV, where ε is 16 + 37i along a, −25 + 16i along b and 17 + 36i along c."]}, "run_times": {"this_property": ["r²SCAN single point with independent-particle optics (12 atoms, 320 k-points, 160-point k-mesh for the optics, 207 bands, k·p interpolation between the k-points): 4.1 min on 4 vCPUs (AMD EPYC)."]}}